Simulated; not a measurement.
{"formula": "Li8HgGa2", "space_group": "R-3m", "property": "Bader charges", "method": {"name": "r²SCAN, with Bader's analysis of the density", "program": "our DFT code", "known_error": "In our tests on over 100 crystals, our DFT code's and VASP's mean charges of an element differed by 0.01 e in the median, and by about 0.3 e at most, in perchlorates, where our DFT code's match a calculation with all the electrons."}, "notes": ["A Bader charge is not an oxidation state: in a salt it's usually smaller, and in an alloy it also counts how the atoms share the space.", "Our own script averages the atoms' charges, and gives any maximum of the density on a bond between two like atoms of a non-metal or metalloid to those atoms.", "Electrons between the atoms, as in an electride, count as an atom's unless the density has a maximum there.", "The values leave out spin–orbit coupling."], "values": {"mean_charges_e": {"Li": 0.84, "Hg": -2.42, "Ga": -2.16}, "mean_basin_volumes_Å3": {"Li": 3.9, "Hg": 54.9, "Ga": 45.9}}, "structure": {"cell": {"a": 4.523, "c": 30.187}, "sites": [["Li", "6c", 0, 0, 0.0923], ["Li", "6c", 0, 0, 0.1785], ["Li", "6c", 0, 0, 0.2678], ["Li", "6c", 0, 0, 0.3659], ["Hg", "3a", 0, 0, 0], ["Ga", "6c", 0, 0, 0.4577]], "relaxed_in": "r²SCAN", "starting_structure": "a calculated one from the Open Quantum Materials Database"}, "ground_state": {"method": "r²SCAN", "program": "our DFT code", "energy_above_hull_meV_per_atom": 10, "magnetic_order": "none"}, "run_times": {"this_property": ["Our DFT code, r²SCAN single point with Bader charges (11 atoms, 578 k-points): 25 s on 4 vCPUs (Intel Xeon)."]}}